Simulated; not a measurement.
{"formula": "ScAuZn", "space_group": "Immm", "property": "optical response and colour of a metal", "method": {"name": "r²SCAN", "program": "dft", "known_error": "In our tests on 21 metals, its reflectance near 633 nm missed the measured one by 4 percentage points in the median, but by 19 to 28 in copper, TiN and AuAl₂, and in an earlier test by 38 in VN."}, "notes": ["The spectrum is that of independent particles, without local fields or spin–orbit coupling. The free electrons' damping isn't calculated, but taken as 0.1 eV. The transitions between bands are smeared by 0.1 eV, and their lifetimes, which would smooth peaks and dips, are left out.", "A reflectance is a flat surface's at normal incidence, and the colour is that of its mirror reflection in daylight. They and ε are means over polarisations. The film is free-standing and has that mean ε, and the sunlight is AM1.5G. The sphere is far smaller than the wavelength, and a value for a range is a mean over photon energy.", "r²SCAN puts the filled d bands of Au too high, so any transitions from them begin too low, in a true metal by some tenths of an eV.", "The lowest plasmon is taken as the first energy at which ε₁ rises through zero with an ε₂ under 2, or under 5 if that zero is sharp. The strongest peak of energy loss can lie far higher. Over 8 eV ε₁ often grazes zero, so the plasmon can be many eV wide, and another zero could have counted. Its energy hasn't been tested against measurement."], "structure": {"cell": {"a": 4.452, "b": 6.179, "c": 7.759}, "sites": [["Sc", "4g", 0, 0.2528, 0], ["Au", "4i", 0, 0, 0.3228], ["Zn", "4j", 0.5, 0, 0.1595]], "relaxed_in": "r²SCAN", "starting_structure": "a calculated one from the Alexandria database"}, "values": {"unscreened_plasma_energy_of_free_electrons_eV": 4.7, "least_unscreened_plasma_energy_over_polarisations_eV": 4.15, "polarisation_of_plasmon_and_onset": "along b", "lowest_plasmon_eV": 12.15, "interband_onset_eV": null, "reflectance_percent": {"450 nm": 48, "550 nm": 48, "633 nm": 55, "650 nm": 56}, "permittivity_at_633_nm": {"ε1": -4.4, "ε2": 13}, "interband_ε2": {"0.5 eV": 62, "0.75 eV": 56, "1 eV": 34, "1.25 eV": 20, "1.5 eV": 17, "2 eV": 13, "3 eV": 8.9, "5 eV": 9.1}, "plasmonic_quality_−ε1/ε2_at_633_nm": 0.33, "colour_CIELAB": {"L*": 76, "a*": 3, "b*": 1, "C*": 3}, "sunlight_absorbed_by_an_opaque_piece_percent": 40, "daylight_through_a_10_nm_film_percent": 33, "width_of_hyperbolic_range_eV": 0.0, "absorption_of_a_small_sphere_in_water_um2_per_um3": {"400 to 700 nm": 22, "700 to 1350 nm": 6.1}, "mean_interband_ε2_from_800_to_2500_nm": 37}, "ground_state": {"method": "r²SCAN", "program": "dft", "energy_above_hull_meV_per_atom": 34, "magnetic_order": "none"}, "notes_on_the_results": {"notes": ["The free electrons' plasma energy is 4.70 eV (4.2 along a, 5.6 along b and 4.2 along c). The plasmon is given for light polarised along b, where the crystal conducts best. That polarisation's ε₁ first rises through zero at 4.06 eV, but with an ε₂ of 7.5 that is too damped to count as a plasmon. The lowest zero that is sharp, or has little loss, is the plasmon at 12.15 eV.", "Up to 8 eV, the mean ε₂ of the transitions between bands has a local peak of 11 at 4.4 eV. For light polarised along b, the ε₂ of the transitions between bands is already over 1 at 0.3 eV, the lowest energy that is looked at, so no onset is given. A clear window, in which it stays under 1 just above the plasmon, is looked for only where the plasmon lies under 5 eV.", "At 633 nm, depending on the polarisation, it reflects 52% along a, 57% along b and 55% along c, a contrast of 5 points.", "The absorption of a small sphere of it in water has no strong, clear peak between 0.5 and 5 eV, but rises to 61 μm² per μm³ by 5 eV. The sphere's plasmon needs ε₁ near −3.5 and a small ε₂.", "From 3.06 eV to 4.06 eV, ε₁ is negative for one polarisation and positive for another, and that is the widest of several such stretches. But to count as hyperbolic it has to be larger in size than ε₂ in both, and no such range is 0.05 eV wide. Within that stretch it comes nearest at 3.28 eV, where ε is 0.95 + 8.9i along a, −2.2 + 7.2i along b and 1.4 + 8.2i along c.", "The remaining notes are on the crystal's structure and ground state.", "The crystal lies 34 meV per atom above another structure of this formula, one from OQMD in space group P-62m."]}, "run_times": {"this_property": ["r²SCAN single point with independent-particle optics (6 atoms, 600 k-points, 300-point k-mesh for the optics, 86 bands, k·p interpolation between the k-points): 67 s on 4 vCPUs (Intel Xeon)."]}}